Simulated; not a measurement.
{"material": "amorphous C₇₉H₂₁ at 2.713 g/cm³", "nominal_atomic_percent": {"C": 79.0, "H": 21.0}, "how_its_cells_were_made": "Learned potentials (NEPs) cooled 6 melts of about 115 atoms (starting temperature 4000 K) at 35 to 560 K/ps, at the stated density. Of several coolings of each, the amorphous one of lowest energy was annealed by the learned potential PET-MAD. The amorphous ones were 5 from NEP89. VASP, in r²SCAN+rVV10 without spin, then relaxed each glass's atoms at 0 K. Springs hindered gas molecules from forming while it was hot. The density is an input. So fast a quench leaves far more dangling bonds than a real film has, and the composition may really crystallise or unmix.", "remarks": ["Some of these results are doubtful; see the notes after them."], "cell": "Number 5 of 5. One cell's values scatter about the glass's.", "atoms_in_the_cell": {"C": 90, "H": 24}, "structure": {"method": "A learned potential's quench, last relaxed in r²SCAN+rVV10 by our DFT code.", "cubic_cell_side_angstrom": 8.778, "positions_angstrom": {"C": [[1.96, 2.42, 1.8], [2.85, 5.8, 1.1], [8.19, 2.95, 7.73], [4.41, 2.33, 6.01], [6.47, 1.26, 3.2], [5.94, 3.29, 8.22], [0.84, 2.27, 0.76], [8.33, 0.59, 4.74], [0.18, 5.26, 0.62], [2.9, 3.25, 4.01], [8.42, 5.83, 3.84], [8.04, 3.0, 3.65], [4.74, 4.62, 3.17], [5.54, 2.25, 2.7], [7.95, 0.62, 8.33], [5.51, 1.81, 7.96], [7.26, 3.39, 0.1], [6.68, 7.4, 8.46], [0.13, 1.19, 6.07], [3.39, 3.0, 1.67], [7.62, 4.79, 0.58], [3.18, 7.52, 7.81], [8.26, 5.21, 6.73], [0.87, 5.36, 7.14], [8.3, 7.39, 1.77], [4.56, 7.52, 1.72], [0.47, 8.39, 3.93], [6.21, 3.76, 6.71], [0.54, 3.49, 3.67], [4.31, 6.98, 8.38], [5.75, 3.61, 3.11], [4.24, 6.33, 0.92], [4.92, 4.07, 0.17], [1.87, 5.62, 3.44], [7.65, 1.62, 3.81], [5.26, 5.24, 0.77], [3.53, 3.57, 0.28], [2.13, 7.85, 8.66], [1.7, 2.65, 3.35], [7.98, 7.56, 6.33], [1.95, 8.27, 5.9], [6.88, 7.13, 1.18], [7.5, 6.21, 6.31], [2.63, 4.79, 8.76], [2.37, 6.93, 3.83], [4.83, 5.89, 3.76], [3.51, 8.32, 2.2], [5.5, 7.28, 7.79], [6.07, 8.59, 3.17], [0.5, 6.46, 1.16], [2.03, 1.28, 2.74], [1.89, 6.97, 1.12], [2.49, 5.0, 2.32], [1.35, 0.1, 8.16], [5.84, 7.87, 1.91], [7.29, 8.39, 5.25], [4.32, 1.92, 2.11], [6.61, 5.65, 0.91], [1.14, 4.6, 8.46], [0.73, 4.94, 3.8], [6.19, 6.25, 4.24], [3.5, 2.16, 4.88], [2.21, 7.73, 2.41], [7.73, 3.87, 6.64], [7.0, 3.95, 3.56], [5.38, 4.93, 6.26], [5.86, 2.51, 5.91], [1.18, 0.06, 2.67], [6.91, 7.63, 3.99], [3.13, 7.8, 6.45], [1.57, 7.81, 4.69], [6.05, 0.09, 5.91], [0.1, 0.06, 1.63], [6.15, 6.15, 5.81], [4.11, 7.31, 5.61], [5.44, 7.44, 6.3], [7.2, 5.28, 3.83], [7.84, 7.94, 7.81], [3.47, 0.85, 2.48], [3.48, 4.01, 2.8], [0.44, 0.77, 0.34], [7.85, 1.54, 7.18], [3.14, 2.38, 8.16], [1.99, 2.77, 7.34], [8.27, 7.27, 3.39], [3.81, 6.74, 4.36], [4.22, 2.02, 7.3], [0.84, 3.12, 8.24], [6.38, 1.38, 6.77], [1.19, 0.32, 6.76]], "H": [[1.14, 6.39, 7.31], [5.09, 8.58, 3.64], [5.35, 0.47, 5.2], [8.07, 3.48, 5.69], [2.91, 1.52, 0.02], [4.73, 5.23, 7.08], [3.98, 1.38, 4.29], [1.53, 5.02, 6.33], [1.68, 4.41, 1.92], [8.78, 2.6, 1.36], [0.57, 2.13, 5.75], [1.86, 1.96, 6.69], [4.71, 4.6, 5.48], [8.1, 0.7, 2.01], [5.42, 1.2, 0.07], [2.29, 3.59, 6.71], [3.04, 5.18, 7.83], [8.66, 7.39, 8.24], [7.12, 0.81, 0.22], [7.24, 2.73, 0.96], [6.24, 2.57, 4.93], [2.59, 4.01, 4.73], [2.62, 1.64, 5.24], [0.23, 7.46, 6.09]]}}, "density": {"method": "It's an input.", "g_per_cm3": 2.71}, "pressure": {"method": "The static pressure at that density, in r²SCAN+rVV10 by our DFT code.", "known_error": "It was within 1.5 GPa of VASP's in 19 films. It depends on the quench, and isn't a prediction of a deposited film's stress.", "caution": "Some of these results are doubtful; see the notes after them.", "gpa": 19.8, "notes_on_the_results": {"caution": ["At this density the quenched network is strongly compressed, so the values below aren't those of a film that is free of stress."]}}, "thermal_conductivity": {"method": "Calculated by the harmonic theory of Allen and Feldman, in r²SCAN+rVV10 without spin, by our plane-wave PAW DFT code. That relaxed the cell's atoms again at its volume, to 0.003 eV/Å, and found its force constants by perturbation theory, at 500 eV and the k-point (¼, ¼, ¼). They were interpolated to 4×4×4 wavevectors. The long-ranged forces of the Born charges are left out in this cell, where the filled and empty levels at that k-point, which may be a defect's, lie within 0.5 eV, and the levels there are smeared by 0.05 eV. A mode's diffusivity sums its couplings to the others by the heat flux, and we gave that sum's delta function a Gaussian's standard deviation of 3.1 meV, which is four spacings of the lower half of the modes. The modes have Bose–Einstein statistics, and the structure is frozen at every temperature. Anharmonicity, the long free paths of sound waves, any electrons' heat and a film's interfaces are left out.", "known_error": "It failed its check, and can read far too low. For 17 films of silicon nitride, silicon and carbon at room temperature, it gave a median 0.7 of the measured value, and 0.4 to 1.0 for eight in ten. It told them apart no better than one constant does. Hydrogenated silicon came out at a third of the measured value, and a bulk diamond-like carbon at under a tenth. Three carbon films read 0.8 to 1.5 at room temperature, and 0.4 to 0.9 at 100 K.", "cautions": ["Some of these results are doubtful; see the notes after them."], "at_300_k_w_per_m_k": 1.99, "along_x_y_and_z_at_300_k_w_per_m_k": [2.53, 1.99, 1.44], "by_temperature_w_per_m_k": {"100 K": 0.425, "150 K": 0.824, "200 K": 1.24, "250 K": 1.64, "300 K": 1.99, "400 K": 2.53, "500 K": 2.9, "600 K": 3.16}, "notes_on_the_results": {"cautions": ["In this cell, halving or doubling the Gaussian changes the value at 300 K by 11%.", "In this cell, halving or doubling the Gaussian changes the value at 100 K by 38%."]}}, "notes_on_the_results": {"remarks": ["1 of the 6 melts ended with crystallites or stacked layers, and is left out."]}, "run_times": ["r²SCAN+rVV10 relaxation, perturbation theory and Allen–Feldman sums in our DFT code (114 atoms): 401 s on 16 vCPUs (Intel Xeon)."]}